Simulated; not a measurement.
{"formula": "Ni2Mn3Nb(PO4)6", "space_group": "P1", "property": "orbital make-up of the electronic states", "method": {"name": "r²SCAN+U (U = 2.4 eV on Ni and 1.7 eV on Mn), with Löwdin's projections of the states", "program": "our DFT code", "known_error": "In our tests on eleven compounds of Cr to Ni, VASP's U, which acts on other orbitals than our DFT code's, gave the d states 1 to 9 points more of the valence edge, in one made the lowest empty state another band's, and moved the d states' centre up by up to 0.4 eV and the anion's p down by up to 0.6 in the five where those were compared, while another choice of orbitals often changes a share by 10 to 60% of itself."}, "notes": ["Our DFT code projects the states on free atoms' orbitals, made orthogonal by Löwdin's method, and our own script averages over energy, so counts and shares are approximate.", "A shell's centre is the mean energy of the middle 80% of its filled states, over all its element's atoms, and its marks are the means around their 10% and 90% points. Its count includes its share of the bonds, so a formally empty shell has one too.", "What a shell has below the lowest energy that is counted, as in the 2s bands of N, O and F, is left out, so its count can be short.", "Energies are from the valence-band top, and states are counted down to −12 eV. A shell may have gaps between its marks, so its centre is a mean and needn't be a level. Weight in a distant band can pull a mark far out, and the centre too.", "The U lowers the filled states of the shell that it acts on and raises the empty ones, so these figures depend on its size.", "The shares of the highest filled and the lowest empty state are means over any states that are degenerate with them. Those within 0.3 eV can differ, since a flatter band nearby can outweigh that state.", "The rest of the states lies in shells that aren't named, such as most elements' outer s, or in no orbital, as between the atoms. Most metals' empty p shells aren't projected on, so their neighbours' counts and shares take in part of that weight.", "The remaining notes are on the crystal's structure and ground state.", "In our tests on oxides, the gap in r²SCAN with a U missed measured ones by 0.5 eV on average, and was about as often too wide as too narrow.", "r²SCAN+U can choose the wrong magnetic order, or give one to a crystal that really has none.", "With a U, an order of the d orbitals can distort a crystal far more than it really does."], "caution": "The crystal's structure or ground state is in some doubt; see the notes after the results.", "structure": {"cell": {"a": 8.346, "b": 8.441, "c": 8.536, "alpha": 60.49, "beta": 89.76, "gamma": 61.14}, "sites": [["Ni", "1a", 0, 0, 0], ["Ni", "1a", 0.4912, 0.022, 0.4825], ["Mn", "1a", 0.3554, 0.734, 0.629], ["Mn", "1a", 0.6333, 0.3086, 0.3411], ["Mn", "1a", 0.8414, 0.7401, 0.1203], ["Nb", "1a", 0.1354, 0.3088, 0.8394], ["P", "1a", 0.029, 0.2387, 0.2344], ["P", "1a", 0.2518, 0.5273, 0.4343], ["P", "1a", 0.4405, 0.816, 0.9334], ["P", "1a", 0.5517, 0.2207, 0.0354], ["P", "1a", 0.7377, 0.5327, 0.5174], ["P", "1a", 0.9483, 0.8222, 0.7325], ["O", "1a", 0.0134, 0.5812, 0.8103], ["O", "1a", 0.0499, 0.1935, 0.0725], ["O", "1a", 0.0994, 0.6997, 0.2425], ["O", "1a", 0.105, 0.8477, 0.6608], ["O", "1a", 0.1793, 0.4128, 0.5968], ["O", "1a", 0.2264, 0.0832, 0.3806], ["O", "1a", 0.2337, 0.0015, 0.9107], ["O", "1a", 0.3186, 0.636, 0.4871], ["O", "1a", 0.3821, 0.2065, 0.9809], ["O", "1a", 0.4132, 0.3321, 0.4332], ["O", "1a", 0.4254, 0.855, 0.7334], ["O", "1a", 0.4702, 0.6055, 0.0872], ["O", "1a", 0.5246, 0.4292, 0.8815], ["O", "1a", 0.5513, 0.1868, 0.2305], ["O", "1a", 0.5751, 0.7166, 0.531], ["O", "1a", 0.5848, 0.8634, 0.9629], ["O", "1a", 0.6815, 0.4025, 0.4867], ["O", "1a", 0.7467, 0.0309, 0.0588], ["O", "1a", 0.7532, 0.9655, 0.5867], ["O", "1a", 0.8161, 0.6388, 0.3697], ["O", "1a", 0.8749, 0.1999, 0.3014], ["O", "1a", 0.8941, 0.3624, 0.7175], ["O", "1a", 0.9372, 0.8538, 0.8964], ["O", "1a", 0.9683, 0.4725, 0.1485]], "relaxed_in": "r²SCAN+U (U = 2.4 eV on Ni and 1.7 eV on Mn)", "starting_structure": "a calculated one from the Materials Project"}, "values": {"filled_shells": {"Ni 3d": {"electrons_per_atom": 8.2, "centre_eV": -3.92, "lower_mark_eV": -6.4, "upper_mark_eV": -2.5}, "Mn 3d": {"electrons_per_atom": 4.8, "centre_eV": -3.86, "lower_mark_eV": -6.9, "upper_mark_eV": -1.0}, "Nb 4d": {"electrons_per_atom": 2.5, "centre_eV": -5.98, "lower_mark_eV": -9.5, "upper_mark_eV": -2.6}, "P 3p": {"electrons_per_atom": 1.0, "centre_eV": -6.18, "lower_mark_eV": -7.9, "upper_mark_eV": -3.1}, "O 2p": {"electrons_per_atom": 5.0, "centre_eV": -4.03, "lower_mark_eV": -7.8, "upper_mark_eV": -1.5}}, "shares_within_0.3_eV_of_the_valence_band_top_percent": {"O 2p": 49, "Mn 3d": 43, "P 3p": 1, "the rest": 6}, "shares_within_0.3_eV_of_the_conduction_band_bottom_percent": {"Mn 3d": 59, "O 2p": 28, "P 3p": 2, "Nb 4d": 1, "the rest": 9}, "shares_of_the_highest_filled_state_percent": {"O 2p": 52, "Mn 3d": 41, "P 3p": 1, "the rest": 5}, "shares_of_the_lowest_empty_state_percent": {"Mn 3d": 61, "O 2p": 23, "P 3p": 3, "Nb 4d": 1, "the rest": 12}, "other_spins_edge_below_the_valence_band_top_eV": 0.35, "other_spins_edge_above_the_conduction_band_bottom_eV": 0.11, "top_and_bottom_have_opposite_spins": false}, "ground_state": {"method": "r²SCAN+U", "program": "our DFT code", "energy_above_hull_meV_per_atom": 56, "magnetic_order": "ferrimagnetic", "kind_of_order_is_decided_in_this_method": false}, "notes_on_the_results": {"notes": ["The remaining notes are on the crystal's structure and ground state.", "The crystal's relaxation began in space group R3 with 36 atoms in the primitive cell, and didn't keep that symmetry.", "The magnetic order is undecided, since the lowest states are too close to rank with confidence.", "The electrons with a U may settle in several states, and this is the lowest that a search found in this cell."]}, "run_times": {"this_property": ["Our DFT code, r²SCAN+U single point with density of states (36 atoms, 4×4×4 k-mesh, 576-point k-mesh for the density of states, spin-polarised): 13 min on 16 vCPUs (AMD EPYC)."]}}